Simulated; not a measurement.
{"formula": "Sc6GaSi2", "space_group": "Immm", "property": "electric field gradients and quadrupole couplings", "method": {"name": "r²SCAN", "program": "dft", "known_error": "In our tests on 74 crystals, none a known magnet or with a U, 83 quadrupole couplings lay typically 10% from the measured ones, but small ones can be far off, and in four salts with nearly degenerate d orbitals Fe's Mössbauer splittings were mostly 1.6 to 3 times too large."}, "notes": ["The gradients are for atoms at rest. Vzz is the tensor's principal value of largest size. A coupling is the size of eQVzz/h, for the isotope's tabulated quadrupole moment Q (Stone, IAEA, INDC(NDS)-0833, 2021). A site's number counts its element's sites in the structure's order.", "The gradients are those of the magnetic state, whose order, uneven filling of the orbitals or slight distortion can give a site a gradient or an asymmetry that the structure's symmetry forbids. Where it makes a site's atoms differ, the largest is given. An NQR line leaves out the hyperfine field of that order, which would split it."], "caution": "Some of these results are doubtful; see the notes after them.", "values": {"sites": {"Sc1": {"Vzz_1e21_V_per_m2": 1.16, "asymmetry": 0.85, "isotope": "45Sc", "quadrupole_coupling_size_MHz": 6.18, "highest_NQR_line_MHz": 1.22}, "Sc2": {"Vzz_1e21_V_per_m2": -2.2, "asymmetry": 0.59, "isotope": "45Sc", "quadrupole_coupling_size_MHz": 11.7, "highest_NQR_line_MHz": 2.41}, "Sc3": {"Vzz_1e21_V_per_m2": -2.38, "asymmetry": 0.74, "isotope": "45Sc", "quadrupole_coupling_size_MHz": 12.6, "highest_NQR_line_MHz": 2.55}, "Ga1": {"Vzz_1e21_V_per_m2": 3.81, "asymmetry": 0.56, "Vzz_axis": "along a (towards a neighbouring Si)", "isotope": "69Ga", "quadrupole_coupling_size_MHz": 15.8, "highest_NQR_line_MHz": 8.28}, "Ga2": {"Vzz_1e21_V_per_m2": -5.34, "asymmetry": 0.2, "Vzz_axis": "along c", "isotope": "69Ga", "quadrupole_coupling_size_MHz": 22.1, "highest_NQR_line_MHz": 11.1}, "Si1": {"Vzz_1e21_V_per_m2": 4.33, "asymmetry": 0.21}, "Si2": {"Vzz_1e21_V_per_m2": -2.06, "asymmetry": 0.73}}}, "structure": {"cell": {"a": 8.711, "b": 8.849, "c": 9.576}, "sites": [["Sc", "8l", 0, 0.2944, 0.3244], ["Sc", "8m", 0.1959, 0, 0.2478], ["Sc", "8n", 0.1809, 0.2736, 0], ["Ga", "2a", 0, 0, 0], ["Ga", "2c", 0.5, 0.5, 0], ["Si", "4e", 0.3522, 0, 0], ["Si", "4j", 0.5, 0, 0.3773]], "relaxed_in": "r²SCAN", "starting_structure": "a calculated one from the Alexandria database"}, "ground_state": {"method": "r²SCAN", "program": "dft", "energy_above_hull_meV_per_atom": 36, "magnetic_order": "antiferromagnetic", "kind_of_order_is_decided_in_this_method": false}, "notes_on_the_results": {"notes": ["By Löwdin's projections, Ga1's p orbital along the axis of Vzz holds 0.77 electrons, and the two across it 1.01 each on average; Ga2's p orbital along the axis of Vzz holds 1.10 electrons, and the two across it 1.01 each on average. These counts move charge from anions to cations, so they compare only between sites with like neighbours, and to about 0.03 electron. In our tests such counts followed large changes of a gradient, but not always those of about 10%.", "At Sc1, Sc2, Sc3, Si1 and Si2, a coarser mesh of k-points may change the gradient by up to a quarter, or by 0.04 × 10²¹ V/m² where it is small.", "Where the asymmetry is near 1, Vzz's sign and axis say little.", "The remaining notes are on the crystal's structure and ground state.", "The magnetic order is undecided, since the lowest states are too close to rank with confidence. Only some starts reach its moments, and DFT often gives such a metal moments that the real one lacks, so this one's may not be real."]}, "run_times": {"this_property": ["r²SCAN single point with electric field gradients, 2 runs (36 atoms, spin-polarised): 2.2 min (147 k-points) and 2.2 min (96 k-points) on 16 vCPUs (AMD EPYC).", "r²SCAN single point (36 atoms, 128 k-points, spin-polarised): 3.0 min on 16 vCPUs (AMD EPYC).", "Together these used 2.0 vCPU-hours."]}}